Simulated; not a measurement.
{"series": "cyclo[CH2CH2CH2CH2CH2CH2CHCH]*, on the clean faces of conductors", "what_changes": "the face", "about": "These values are gathered from the members' own records, and the series may have further members that aren't given here. A pair of members is compared in the methods that have both. The methods disagree on it if two put it in opposite orders, each by more than any stated margin, and it's otherwise too close to tell if one is within that margin. Signs are counted likewise. A percentage is null where the mean size is within the margin. Agreement between methods doesn't show that they're right.", "quantities": [{"quantity": "the energy of cyclo[CH2CH2CH2CH2CH2CH2CHCH](g) → cyclo[CH2CH2CH2CH2CH2CH2CHCH]*, in eV", "methods_and_checks": ["Plane-wave PAW DFT. rev-vdW-DF2 made the structures and vibrations, from starts that learned potentials proposed, and r²SCAN+rVV10, optB88-vdW and RPBE are single points on those structures. optB88-vdW is close kin to rev-vdW-DF2, so their agreement shows little, and RPBE has no dispersion, so it binds large fragments too weakly. A star marks what is adsorbed. Each fragment is alone in its cell on a clean face, where a film that grows is crowded and rough. Energies are electronic, with no zero-point energy unless they say so. Against 9 binding energies of H, O and small molecules on Ru, Rh and Ir, derived from measurements, the mean absolute error was 0.33 eV (29% of the mean size) in rev-vdW-DF2, 0.49 (43%) in r²SCAN+rVV10, 0.33 (29%) in optB88-vdW and 0.29 (25%) in RPBE. In rev-vdW-DF2, all of them were too strong. RPBE's error is mostly that of NH₃ and two alkanes, which it binds too weakly or not at all. In rev-vdW-DF2, 7 differences between them of over 0.2 eV (0.61 on average) were 25% off, and 100% had the right sign. So rev-vdW-DF2 missed our pass mark (0.2 eV and 25%, with differences under 50% off and 85% right in sign). Trends between faces are barely tested. No measured case had a halogen, a precursor or a large ligand, or was on Mo or a compound."], "members": [{"member": "Cu(111)", "rev-vdW-DF2": -0.81, "r²SCAN+rVV10": -1.09, "optB88-vdW": -0.9, "RPBE": 0.32}, {"member": "Ir(100)", "rev-vdW-DF2": -2.04, "r²SCAN+rVV10": -2.38, "optB88-vdW": -2.03, "RPBE": -0.61}, {"member": "Ir(111)", "rev-vdW-DF2": -1.67, "r²SCAN+rVV10": -2.03, "optB88-vdW": -1.69, "RPBE": -0.27}, {"member": "Ir(211)", "rev-vdW-DF2": -2.38, "r²SCAN+rVV10": -2.81, "optB88-vdW": -2.34, "RPBE": -1.12}, {"member": "IrAl(110)", "rev-vdW-DF2": -1.6, "r²SCAN+rVV10": -1.86, "optB88-vdW": -1.55, "RPBE": -0.38}, {"member": "IrSi(011)", "rev-vdW-DF2": -1.42, "r²SCAN+rVV10": -1.71, "optB88-vdW": -1.4, "RPBE": -0.11}, {"member": "Pt(111)", "rev-vdW-DF2": -1.8, "r²SCAN+rVV10": -2.17, "optB88-vdW": -1.83, "RPBE": -0.41}, {"member": "PtSi(011)", "rev-vdW-DF2": -1.88, "r²SCAN+rVV10": -2.23, "optB88-vdW": -1.91, "RPBE": -0.93}, {"member": "Rh(100)", "rev-vdW-DF2": -1.87, "r²SCAN+rVV10": -2.27, "optB88-vdW": -1.83, "RPBE": -0.37}, {"member": "Rh(111)", "rev-vdW-DF2": -1.69, "r²SCAN+rVV10": -2.05, "optB88-vdW": -1.72, "RPBE": -0.27}, {"member": "Rh(211)", "rev-vdW-DF2": -2.08, "r²SCAN+rVV10": -2.44, "optB88-vdW": -2.1, "RPBE": -0.79}, {"member": "Ru(0001)", "rev-vdW-DF2": -1.89, "r²SCAN+rVV10": -2.25, "optB88-vdW": -1.77, "RPBE": -0.31}, {"member": "η₂-CuAl(001)", "rev-vdW-DF2": -1.38, "r²SCAN+rVV10": -1.35, "optB88-vdW": -1.53, "RPBE": -0.29}, {"member": "θ-CuAl₂(001)", "rev-vdW-DF2": -1.2, "r²SCAN+rVV10": -1.38, "optB88-vdW": -1.29, "RPBE": -0.19}, {"member": "θ-CuAl₂(101)", "rev-vdW-DF2": -0.7, "r²SCAN+rVV10": -0.82, "optB88-vdW": -0.78, "RPBE": 0.11}], "agreement": {"margin": 0.05, "all methods but RPBE": {"on_each_member's_sign": {"agree": 15, "disagree": 0}, "on_each_pair's_order": {"agree": 94, "disagree": 2, "too_close_to_tell": 9}}, "all methods": {"on_each_member's_sign": {"agree": 13, "disagree": 2}, "on_each_pair's_order": {"agree": 81, "disagree": 9, "too_close_to_tell": 15}}, "r²SCAN+rVV10 against rev-vdW-DF2": {"on_each_member's_sign": {"agree": 15, "disagree": 0}, "on_each_pair's_order": {"agree": 98, "disagree": 0, "too_close_to_tell": 7}, "mean_difference": -0.295, "mean_absolute_difference_as_percent_of_the_mean_size": 18.4, "mean_absolute_difference_in_changes_between_members_as_percent_of_their_mean_size": 24.0}, "optB88-vdW against rev-vdW-DF2": {"on_each_member's_sign": {"agree": 15, "disagree": 0}, "on_each_pair's_order": {"agree": 95, "disagree": 1, "too_close_to_tell": 9}, "mean_difference": -0.0173, "mean_absolute_difference_as_percent_of_the_mean_size": 3.4, "mean_absolute_difference_in_changes_between_members_as_percent_of_their_mean_size": 14.8}, "RPBE against rev-vdW-DF2": {"on_each_member's_sign": {"agree": 13, "disagree": 2}, "on_each_pair's_order": {"agree": 83, "disagree": 8, "too_close_to_tell": 14}, "mean_difference": 1.25, "mean_absolute_difference_as_percent_of_the_mean_size": 77.0, "mean_absolute_difference_in_changes_between_members_as_percent_of_their_mean_size": 48.1}}}]}